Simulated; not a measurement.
{"reaction": "[Mn(NH₃)₂(H₂O)₄]³⁺ + e⁻ ⇌ [Mn(NH₃)₂(H₂O)₄]²⁺", "what": "Reduction of Mn(III) with 2 × ammonia, at a net charge of +3, to Mn(II), with no proton", "ligand": {"name": "ammonia", "as_a_neutral_molecule": "NH₃", "SMILES_without_its_movable_protons,_and_with_its_donors_numbered": "[NH3:1]"}, "about": "An equilibrium in water at 25 °C and infinite dilution, of the sort that decides what wet etches, cleans and polishes dissolve and keep in solution. A complex here has one central atom, and is given in its lowest form found, with whatever number of bound waters that has. Ions and ligands are crossed to fill series, so many of these species would really precipitate, polymerise or react further, or form too slowly to be seen, and none of that is considered.", "series": ["Reduction of M(III) with 2 × ammonia, at a net charge of +3, to M(II), with no proton", "Reduction of Mn(III) with 2 × L, at a net charge of +3, to Mn(II), with no proton", "Reduction of Mn(III) with n × ammonia, at a net charge of +3, to Mn(II), with no proton", "Reduction of Mn(III) with 2 × ammonia, at a net charge of q, to Mn(II), with no proton"], "method": {"solvent": "There are two models of the water, both inside a continuum. The fuller one gives each solute 12 explicit outer waters, beyond any that are bound to its centre. The other has no outer waters. The continuum has no hydrogen bonds, and hydrates small or highly charged ions too weakly, so without outer waters a reaction that neutralises charge is often too favourable by many powers of ten.", "structures": "The learned potential OrbMol-v2, with a cheap continuum and corrections from DFT, searched the number of bound waters, the donors, the protons' places, the shape and the conformation. The lowest forms were then relaxed in B3LYP-D4 by PySCF, in C-PCM water with SMD's radii, with def2-SVP on H to F, def2-TZVP on heavier atoms (less the main groups' f functions), and diffuse functions on N, chalcogens and halogens. They were ranked by their free energy in ωB97M-V, the main method, less 8 kJ/mol for each bound water, which is our estimate of its gain from outer waters. The lowest was given outer waters, as were any close second and any likely form with one or two more bound waters, which may last only among outer ones. The lowest of those was then taken, by that method and the potential's vibrations, or by DFT's own where those were in doubt. It's used in every method. The model with no outer waters uses the form from which that cluster was begun, which needn't be its own lowest. Except under its clusters, a species is described below as it is with no outer waters.", "outer_waters": "The learned potential searched about 250 arrangements of the outer waters on that form, and B3LYP-D4 relaxed the whole of the likeliest cluster in which the solute keeps its protons and ligands. Its vibrations are from one-sided differences of DFT's forces, less the potential's estimate of their anharmonic error. A solute X has the chemical potential of X(H₂O)₁₂, less that of (H₂O)₁₂ at a twelfth of the liquid's concentration. One minimum so stands for the liquid's many arrangements. Bound waters may come off as it relaxes, which leaves more than 12 outer ones, and those further ones are subtracted at water's own chemical potential. The solute's conformation isn't searched again among the waters, so it may keep an inner hydrogen bond that they would really open. A free ligand, or an ion with only water's ligands, usually has the mean of two or three independent searches. Any CCSD(T) value with outer waters is ωB97M-V's, plus what CCSD(T) changes in the reaction without them, in which each proton is for this counted as H₃O⁺ less H₂O. There is none if a species has another form among the waters.", "free_energies": "All methods share the terms for nuclear motion: a rigid rotor with B3LYP-D4's unscaled harmonic vibrations, from differences of its forces, with Grimme's free-rotor entropy for modes under about 100 cm⁻¹. Small imaginary wavenumbers, which waters' nearly free turns often give, count as real. The terms include the spin's multiplicity and the symmetry number, which for a complex and its clusters is that of its donors on the nearest ideal polyhedron, halved if it's chiral and its ligand isn't. A linear complex has the whole molecule's, if that is larger. Other forms, conformers and orbital degeneracy aren't counted. Solutes are at 1 mol/L, and water is the pure liquid.", "stand_ins": "So it searched again, with a closed-shell element standing in for the centre, for the forms of [Mn(NH₃)₂(H₂O)₄]³⁺. DFT relaxed both results with the real element, and the second was taken if it was clearly lower or a new form.", "energies": "Final energies are single points by PySCF, in the def2-TZVPD basis with density fitting, in SMD's continuum of water at 25 °C, with SMD18's radii for Br and I and at least 2 Å for each metal. Elements past Kr have def2's scalar-relativistic core potentials, and there is no other relativity, no spin–orbit coupling and no counterpoise correction. The second continuum is C-PCM, with 1.2 times the van der Waals radii (1.32 Å for H, and at least 2.4 Å for metals) and no surface tensions. The values in a vacuum are on the same structures. There most ions with two or more negative charges don't bind their last electrons, which only the basis holds in. Open shells are unrestricted. Several fillings of the centre's open shell were tried where its levels lie close.", "water": "With outer waters, a water molecule's chemical potential is the step from (H₂O)₁₂ to (H₂O)₁₃, by the means of about 16 searches of each. Without them, it's that of one molecule in the continuum, at 55.34 mol/L.", "protons": "With outer waters, the proton's chemical potential is calculated, as the step from (H₂O)₁₂ to H⁺(H₂O)₁₂. Without them it isn't calculated: its hydration free energy is −1112.5 kJ/mol, which Tissandier and colleagues derived from measurements (as given by Kelly, Cramer and Truhlar, J. Phys. Chem. B 111, 408).", "electrons": "The electron is at the standard hydrogen electrode, with H₂ gas at 1 bar calculated in the same method.", "properties": "Charges, spins and Wiberg's bond orders are of ωB97M-V's orbitals in SMD, in intrinsic atomic orbitals that are built on the free atoms' Hartree–Fock orbitals. The frontier levels are that calculation's too, where the lowest empty one is often a diffuse state, and the dipole is about the centre of mass.", "tests": "Of 464 species that were searched again with twice the starts, 13 came out over 14 kJ/mol lower with outer waters, which is 2.5 powers of ten in a constant, and 13 as much higher. The largest fall was 25 kJ/mol. Of 925 searches of outer waters on ions that had several, 1 ended over 25 kJ/mol above their middle one, or the lower of two. Such a stray is left out, but wouldn't be noticed in a complex with a ligand, which nearly always has only one. In 189 reactions with no outer waters, ωB97M-V/def2-QZVPPD was 2.9 kJ/mol from the main method on average (4.2% of their free energies' mean size). In 189 reactions with no outer waters, ωB97M-V by Psi4 was 0.9 kJ/mol from the main method on average (1.3% of their free energies' mean size).", "runs": "The runs below include those on rival forms, whose warnings needn't apply to the forms that are used."}, "results": [{"model": "with 12 outer waters", "equation": "[Mn(NH₃)₂(H₂O)₄]³⁺ + e⁻ ⇌ [Mn(NH₃)₂(H₂O)₄]²⁺", "known_error": "Against 76 potentials that were measured, or follow from measured constants, ωB97M-V's values with 12 outer waters were 0.20 V off on average (34% of their mean size), with a mean error of +0.12. The other methods' average misses were: PBE0-D3(BJ) 0.19, r²SCAN-D4 0.31, CCSD(T) 0.08 (on 12). Between like-charged cases that differ only in the ion or the ligand, the 104 changes were off by 35% of their measured mean size, and 96% of the 83 of 0.2 V or more had the right sign. Within one oxidation state, the 46 changes were off by 14% of their measured mean size, and 100% of the 35 of 0.2 V or more had the right sign. The check of ωB97M-V, whose marks were 0.3 V, 50% and 85%, was passed. For the 11 with this case's charges, the mean error was +0.10, with a standard deviation of 0.11. For the 7 with this ion, the mean error was +0.19, with a standard deviation of 0.16. For the 5 with this ligand, the mean error was +0.09, with a standard deviation of 0.03.", "scatter": "Independent searches of one solute's outer waters scatter by about 6 kJ/mol, which here is a standard deviation of about 0.08 in the value.", "standard potential against the hydrogen electrode, in V": {"ωB97M-V": 1.36, "PBE0-D3(BJ)": 1.31, "r²SCAN-D4": 0.84}, "agreement": "The 3 methods agree in sign, and span 0.52, or 38% of ωB97M-V's value. They share the structures and the model of the water, whose errors aren't in that spread."}, {"model": "with no outer waters", "equation": "[Mn(NH₃)₂(H₂O)₄]³⁺ + e⁻ ⇌ [Mn(NH₃)₂(H₂O)₄]²⁺", "known_error": "Against 76 potentials that were measured, or follow from measured constants, ωB97M-V's values with no outer waters were 0.47 V off on average (83% of their mean size), with a mean error of +0.43. The other methods' average misses were: PBE0-D3(BJ) 0.36, r²SCAN-D4 0.27, LC-ωPBE-D3(BJ) 0.44, CCSD(T) 0.29 (on 12). Between like-charged cases that differ only in the ion or the ligand, the 104 changes were off by 29% of their measured mean size, and 99% of the 83 of 0.2 V or more had the right sign. Within one oxidation state, the 46 changes were off by 18% of their measured mean size, and 100% of the 35 of 0.2 V or more had the right sign. The check of ωB97M-V, whose marks were 0.3 V, 50% and 85%, was missed. For the 11 with this case's charges, the mean error was +0.71, with a standard deviation of 0.29. For the 7 with this ion, the mean error was +0.57, with a standard deviation of 0.27. For the 5 with this ligand, the mean error was +0.44, with a standard deviation of 0.12.", "standard potential against the hydrogen electrode, in V": {"ωB97M-V": 1.93, "PBE0-D3(BJ)": 1.67, "r²SCAN-D4": 1.24, "LC-ωPBE-D3(BJ)": 1.7}, "agreement": "The 4 methods agree in sign, and span 0.69, or 36% of ωB97M-V's value. They share the structures and the model of the water, whose errors aren't in that spread.", "in_another_continuum": {"ωB97M-V in C-PCM": 2.41}}], "free_energy's_parts_kJ_per_mol, with H₂ as the reductant": {"ωB97M-V energy in a vacuum": -93.8, "ωB97M-V SMD solvation": 1070.3, "the protons' cited hydration": -1112.5, "B3LYP-D4 nuclear motion, with spin and symmetry": -50.6, "total with no outer waters": -186.6, "ωB97M-V change to the model with outer waters": 55.2, "total with 12 outer waters": -131.4}, "species": [{"species": "[Mn(NH₃)₂(H₂O)₄]³⁺", "spin": "quintet", "spins_tried": ["quintet"], "ωB97M-V_⟨S²⟩": 6.052, "coordination_number": 6, "shape": "octahedral", "opposite_each_other": ["H₂O and H₂O", "H₂O and NH₃", "H₂O and NH₃"], "bonds_to_the_centre": [{"donor": "NH₃", "B3LYP-D4_lengths_Å": [2.014, 2.014], "ωB97M-V_bond_orders": [0.45, 0.45]}, {"donor": "H₂O", "B3LYP-D4_lengths_Å": [2.0, 2.007, 2.189, 2.195], "ωB97M-V_bond_orders": [0.3, 0.29, 0.18, 0.17]}], "ωB97M-V_charges_e": {"Mn": 1.72, "NH₃, on average": 0.33, "H₂O, on average": 0.15}, "ωB97M-V_spin_on_the_centre": 3.98, "most_positive_proton": {"on": "O", "ωB97M-V_charge_e": 0.46, "B3LYP-D4_bond_length_Å": 0.975}, "ωB97M-V_levels_eV": {"highest filled": -11.326, "lowest empty": -2.297}, "ωB97M-V_dipole_D": 2.9, "ωB97M-V_SMD_solvation_energy_kJ_per_mol": -1919.1, "B3LYP-D4_zero_point_energy_kJ_per_mol": 465.9, "symmetry_number": 2, "searched": {"relaxations by the learned potential": 352, "constitutions ranked by DFT": 16, "forms that DFT began to relax": 15}, "B3LYP-D4_harmonic_wavenumbers_cm⁻¹": "70 86 103 109 112 124 126 143 157 166 176 180 195 219 240 273 302 327 377 378 412 448 482 492 507 562 571 707 712 726 738 762 775 1266 1284 1556 1558 1562 1565 1578 1588 1588 1608 3411 3418 3525 3525 3527 3529 3693 3702 3737 3738 3766 3778 3814 3814", "B3LYP-D4_atoms_Å": "Mn 0.000 0.000 0.000; N -1.405 -0.620 -1.303; H -1.216 -0.282 -2.255; H -1.475 -1.644 -1.342; H -2.320 -0.254 -1.016; N 1.356 -0.999 -1.104; H 1.443 -0.589 -2.041; H 2.282 -0.960 -0.662; H 1.106 -1.989 -1.212; O 1.468 0.627 1.206; O 0.268 1.846 -1.157; O -1.406 0.977 1.049; O -0.308 -1.724 1.314; H 1.212 1.288 1.876; H 2.010 -0.041 1.664; H -0.524 2.355 -1.401; H 0.899 2.493 -0.800; H -1.334 1.947 1.095; H -1.592 0.656 1.950; H -0.076 -1.603 2.251; H -1.166 -2.179 1.310", "its_clusters_with_outer_waters": [{"hydrogen_bonds_given_to_the_outer_waters": 12, "hydrogen_bonds_taken_from_them": 3, "ωB97M-V_charge_on_them_e": 0.68, "B3LYP-D4_bonds_to_the_centre_Å": {"NH₃": [2.019, 2.035], "H₂O": [1.955, 1.996, 2.197, 2.279]}, "ωB97M-V_chemical_potential_less_that_with_no_outer_waters_kJ_per_mol": -47.8}], "the_first_cluster's_B3LYP-D4_atoms_Å": "Mn 0.000 0.000 0.000; N -1.223 -0.561 -1.526; H -1.506 0.272 -2.053; H -0.787 -1.206 -2.191; H -2.084 -1.017 -1.182; N 1.552 -0.468 -1.203; H 1.465 0.047 -2.093; H 2.449 -0.200 -0.774; H 1.558 -1.479 -1.409; O 1.272 0.440 1.474; O 0.090 2.084 -0.689; O -1.606 0.408 1.038; O -0.101 -2.137 0.783; H 1.071 1.240 2.057; H 1.506 -0.330 2.062; H -0.718 2.643 -0.560; H 0.824 2.628 -0.300; H -1.701 1.239 1.595; H -2.084 -0.375 1.447; H 0.549 -2.248 1.513; H -0.994 -2.261 1.192; O 1.788 -1.828 2.784; H 2.693 -2.174 2.727; H 1.530 -1.923 3.714; O -1.827 2.705 2.278; H -2.573 2.876 2.873; H -1.964 3.262 1.466; O 0.774 -3.353 -1.567; H 1.334 -4.130 -1.422; H 0.406 -3.134 -0.684; O 1.814 3.753 0.556; H 1.614 3.446 1.471; H 2.779 3.743 0.469; O -4.021 -2.755 3.884; H -4.253 -2.045 4.505; H -3.529 -3.396 4.422; O 0.055 5.823 0.020; H 0.278 6.271 -0.810; H 0.788 5.184 0.175; O -2.634 -1.891 1.694; H -3.193 -2.047 0.898; H -3.135 -2.197 2.489; O -3.748 -2.000 -0.792; H -4.577 -1.522 -0.953; H -3.858 -2.851 -1.244; O 0.805 2.615 2.834; H -0.177 2.744 2.791; H 1.061 2.677 3.767; O 3.875 0.824 0.317; H 3.981 1.698 -0.086; H 3.065 0.900 0.858; O -1.846 3.908 -0.114; H -2.633 4.130 -0.633; H -1.252 4.705 -0.133; O 0.741 1.485 -3.353; H 0.483 1.896 -2.500; H 1.384 2.097 -3.743"}, {"species": "[Mn(NH₃)₂(H₂O)₄]²⁺", "spin": "sextet", "spins_tried": ["sextet"], "ωB97M-V_⟨S²⟩": 8.752, "coordination_number": 6, "shape": "octahedral", "opposite_each_other": ["H₂O and H₂O", "H₂O and NH₃", "H₂O and NH₃"], "bonds_to_the_centre": [{"donor": "NH₃", "B3LYP-D4_lengths_Å": [2.227, 2.229], "ωB97M-V_bond_orders": [0.2, 0.2]}, {"donor": "H₂O", "B3LYP-D4_lengths_Å": [2.254, 2.255, 2.262, 2.264], "ωB97M-V_bond_orders": [0.14, 0.14, 0.14, 0.13]}], "ωB97M-V_charges_e": {"Mn": 1.45, "NH₃, on average": 0.12, "H₂O, on average": 0.08}, "ωB97M-V_spin_on_the_centre": 4.81, "most_positive_proton": {"on": "O", "ωB97M-V_charge_e": 0.432, "B3LYP-D4_bond_length_Å": 0.971}, "ωB97M-V_levels_eV": {"highest filled": -9.191, "lowest empty": 0.386}, "ωB97M-V_dipole_D": 2.61, "ωB97M-V_SMD_solvation_energy_kJ_per_mol": -848.8, "B3LYP-D4_zero_point_energy_kJ_per_mol": 446.2, "symmetry_number": 2, "searched": {"relaxations by the learned potential": 352, "constitutions ranked by DFT": 16, "forms that DFT began to relax": 9}, "other_forms": [{"form": "[Mn(NH₃)₂(H₂O)₃]²⁺", "spin": "sextet", "shape": "trigonal bipyramidal", "donors": {"NH₃": 2, "H₂O": 3}, "free_energy_above_it_with_no_outer_waters_kJ_per_mol": {"ωB97M-V": 15.3, "PBE0-D3(BJ)": 11.0, "r²SCAN-D4": 15.1, "LC-ωPBE-D3(BJ)": 9.4}}], "B3LYP-D4_harmonic_wavenumbers_cm⁻¹": "93i 88i 5 26 62 68 73 94 100 106 108 110 114 116 123 213 217 266 287 305 316 324 330 334 339 443 461 474 480 491 501 512 517 1181 1183 1578 1578 1579 1581 1585 1586 1586 1587 3448 3449 3558 3558 3559 3559 3754 3754 3755 3756 3830 3830 3832 3832", "B3LYP-D4_atoms_Å": "Mn 0.000 0.000 0.000; N 1.856 -0.327 -1.186; H 2.690 0.052 -0.728; H 2.042 -1.322 -1.345; H 1.812 0.108 -2.111; N -1.302 0.652 -1.688; H -2.299 0.561 -1.472; H -1.141 0.114 -2.544; H -1.150 1.634 -1.932; O 1.106 -0.812 1.801; O 0.671 2.081 0.550; O -0.791 -2.096 -0.259; O -1.645 0.469 1.480; H 0.552 -1.098 2.545; H 1.734 -1.538 1.656; H 1.346 2.491 -0.015; H -0.029 2.748 0.636; H -1.623 -2.214 -0.746; H -0.885 -2.634 0.544; H -1.368 0.756 2.365; H -2.286 -0.244 1.633", "its_clusters_with_outer_waters": [{"hydrogen_bonds_given_to_the_outer_waters": 8, "hydrogen_bonds_taken_from_them": 2, "ωB97M-V_charge_on_them_e": 0.43, "B3LYP-D4_bonds_to_the_centre_Å": {"NH₃": [2.25, 2.254], "H₂O": [2.206, 2.227, 2.284, 2.299]}, "ωB97M-V_chemical_potential_less_that_with_no_outer_waters_kJ_per_mol": 0.4}], "the_first_cluster's_B3LYP-D4_atoms_Å": "Mn 0.000 0.000 0.000; N 1.263 -0.183 -1.852; H 1.155 0.628 -2.466; H 2.260 -0.249 -1.635; H 1.037 -1.008 -2.412; N -1.720 1.018 -1.041; H -2.595 0.903 -0.523; H -1.889 0.648 -1.980; H -1.580 2.025 -1.148; O 1.450 -1.399 1.107; O 1.010 1.922 0.389; O -1.038 -1.987 -0.436; O -1.031 0.146 1.969; H 0.878 -2.052 1.572; H 1.951 -1.949 0.446; H 1.812 1.949 0.967; H 0.463 2.684 0.692; H -2.027 -1.962 -0.467; H -0.839 -2.573 0.332; H -1.564 0.978 2.048; H -1.665 -0.582 2.165; O 1.513 3.945 3.469; H 2.161 3.324 3.056; H 2.020 4.744 3.677; O -3.725 -2.185 -0.176; H -4.400 -1.633 -0.598; H -3.876 -3.116 -0.495; O 3.096 2.116 2.144; H 3.189 1.204 2.531; H 3.973 2.362 1.814; O -0.449 -3.222 1.961; H -1.316 -2.917 2.316; H -0.394 -4.174 2.131; O -1.462 -5.660 -1.792; H -1.056 -6.247 -1.136; H -0.795 -4.949 -1.945; O -0.343 4.044 1.504; H 0.312 4.138 2.246; H -0.387 4.908 1.069; O -2.462 2.456 2.150; H -3.118 2.494 1.438; H -1.773 3.118 1.901; O 0.315 -3.555 -2.170; H 0.306 -3.244 -3.089; H -0.232 -2.904 -1.659; O -3.906 -4.758 -0.937; H -4.525 -4.956 -1.656; H -3.023 -5.072 -1.259; O 3.066 -0.399 3.083; H 2.524 -0.815 2.367; H 3.905 -0.884 3.086; O 2.634 -3.019 -0.719; H 3.288 -2.579 -1.283; H 1.879 -3.231 -1.318; O -2.805 -1.937 2.393; H -3.290 -2.033 1.537; H -3.473 -1.935 3.094"}], "run_times": ["a search by a learned potential (OrbMol-v2, with a cheap continuum), with single points and forces by B3LYP-D4 in C-PCM water in PySCF, 2 runs (24 atoms): 254 to 425 s each on 8 vCPUs (AMD EPYC).", "relaxation of the likeliest forms by B3LYP-D4 in C-PCM water, in PySCF, 4 runs (21 to 24 atoms): 113 to 1,654 s each on 8 vCPUs (AMD EPYC, Intel Xeon).", "a search by a learned potential (OrbMol-v2, with a cheap continuum and a closed-shell stand-in for the centre), with single points and forces by B3LYP-D4 in C-PCM water in PySCF (24 atoms): 506 s on 8 vCPUs (AMD EPYC).", "a search by a learned potential (OrbMol-v2, with a cheap continuum), with single points by B3LYP-D4 in C-PCM water in PySCF, 2 runs (3 to 24 atoms): 18 to 267 s each on 8 vCPUs (AMD EPYC).", "relaxation of the likeliest forms by B3LYP-D4 in C-PCM water, in PySCF (3 atoms): 17 s on 4 vCPUs (AMD EPYC).", "vibrations by B3LYP-D4 in C-PCM water, in PySCF, 2 runs (2 to 3 atoms): 5 to 7 s each on 4 vCPUs (AMD EPYC).", "def2-TZVPD single points in PySCF, in four functionals in SMD water, and in ωB97M-V also in C-PCM and a vacuum, 10 runs (2 to 21 atoms): 5 to 752 s each on 4 vCPUs (AMD EPYC).", "vibrations by B3LYP-D4 in C-PCM water, in PySCF, 3 runs (18 to 21 atoms): 224 to 405 s each on 16 vCPUs (AMD EPYC, Intel Xeon).", "a search of outer waters by a learned potential (OrbMol-v2, with a cheap continuum), 2 runs (57 atoms): 611 to 669 s each on 32 vCPUs (Intel Xeon).", "relaxation with outer waters by B3LYP-D4 in C-PCM water, in PySCF, 2 runs (57 atoms): 1,653 to 1,694 s each on 16 vCPUs (AMD EPYC, Intel Xeon).", "vibrations with outer waters by B3LYP-D4 in C-PCM water, in PySCF, 6 runs (57 atoms): 1,898 to 2,640 s each on 32 vCPUs (AMD EPYC, Intel Xeon).", "def2-TZVPD single points in PySCF, in three functionals in SMD water, 2 runs (57 atoms): 1,757 to 2,040 s each on 16 vCPUs (AMD EPYC, Intel Xeon).", "relaxation by B3LYP-D4 in C-PCM water, in PySCF (2 atoms): 17 s on 4 vCPUs (AMD EPYC)."]}